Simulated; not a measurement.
{"formula": "Sr6YFe(BO3)6", "space_group": "R-3", "property": "electric field gradients and quadrupole couplings", "method": {"name": "r²SCAN+U (U = 2.5 eV on Fe)", "program": "dft", "known_error": "In our tests on 74 crystals, none a known magnet or with a U, 83 quadrupole couplings lay typically 10% from the measured ones, but small ones can be far off, and in four salts with nearly degenerate d orbitals Fe's Mössbauer splittings were mostly 1.6 to 3 times too large."}, "notes": ["The gradients are for atoms at rest. Vzz is the tensor's principal value of largest size. A coupling is the size of eQVzz/h, for the isotope's tabulated quadrupole moment Q (Stone, IAEA, INDC(NDS)-0833, 2021). A site's number counts its element's sites in the structure's order.", "The gradients are those of the magnetic state, whose order, uneven filling of the orbitals or slight distortion can give a site a gradient or an asymmetry that the structure's symmetry forbids. Where it makes a site's atoms differ, the largest is given. An NQR line leaves out the hyperfine field of that order, which would split it.", "The remaining notes are on the crystal's structure and ground state.", "In our tests on oxides, the gap in r²SCAN with a U missed measured ones by 0.5 eV on average, and was about as often too wide as too narrow.", "r²SCAN+U can choose the wrong magnetic order, or give one to a crystal that really has none."], "caution": "Some of these results are doubtful; see the notes after them.", "values": {"sites": {"Sr": {"Vzz_1e21_V_per_m2": -5.1, "asymmetry": 0.69, "isotope": "87Sr", "quadrupole_coupling_size_MHz": 37.6, "highest_NQR_line_MHz": 6.02}, "Y": {"Vzz_1e21_V_per_m2": -3.66, "asymmetry": 0.0}, "Fe": {"Vzz_1e21_V_per_m2": 1.18, "asymmetry": 0.0}, "B": {"Vzz_1e21_V_per_m2": 2.67, "asymmetry": 0.2, "Vzz_axis": "at 90° to its shortest bond (to O)", "isotope": "11B", "quadrupole_coupling_size_MHz": 2.62, "highest_NQR_line_MHz": 1.32}, "O1": {"Vzz_1e21_V_per_m2": -6.05, "asymmetry": 0.44, "isotope": "17O", "quadrupole_coupling_size_MHz": 3.74, "highest_NQR_line_MHz": 1.08}, "O2": {"Vzz_1e21_V_per_m2": -5.69, "asymmetry": 0.79, "isotope": "17O", "quadrupole_coupling_size_MHz": 3.52, "highest_NQR_line_MHz": 0.965}, "O3": {"Vzz_1e21_V_per_m2": -5.99, "asymmetry": 0.96, "isotope": "17O", "quadrupole_coupling_size_MHz": 3.71, "highest_NQR_line_MHz": 0.987}}}, "structure": {"cell": {"a": 12.202, "c": 9.182}, "sites": [["Sr", "18f", 0.043, 0.4714, 0.3062], ["Y", "3a", 0, 0, 0], ["Fe", "3b", 0, 0, 0.5], ["B", "18f", 0.0574, 0.1939, 0.2403], ["O", "18f", 0.0055, 0.263, 0.1904], ["O", "18f", 0.0341, 0.872, 0.1496], ["O", "18f", 0.0461, 0.1596, 0.386]], "relaxed_in": "r²SCAN+U (U = 2.5 eV on Fe)", "starting_structure": "a calculated one from the Materials Cloud three-dimensional crystals database, as copied in the data set Massive Atomic Diversity"}, "ground_state": {"method": "r²SCAN+U", "program": "dft", "energy_above_hull_meV_per_atom": 0, "magnetic_order": "ferromagnetic", "kind_of_order_is_decided_in_this_method": false}, "notes_on_the_results": {"notes": ["By Löwdin's projections, B's p orbital along the axis of Vzz holds 0.56 electrons, and the two across it 0.65 each on average. These counts move charge from anions to cations, so they compare only between sites with like neighbours, and to about 0.03 electron. So small an imbalance says little about the gradient.", "Where the asymmetry is near 1, Vzz's sign and axis say little.", "The remaining notes are on the crystal's structure and ground state.", "The magnetic order is undecided, since the lowest states are too close to rank with confidence. The spins lie 7.7 Å or more apart and hardly couple, so they would be paramagnetic at all but the lowest temperatures."]}, "run_times": {"this_property": ["r²SCAN+U single point with electric field gradients (32 atoms, 100 k-points, spin-polarised): 51 s on 16 vCPUs (Intel Xeon).", "r²SCAN+U single point (32 atoms, 100 k-points, spin-polarised): 34 s on 16 vCPUs (Intel Xeon).", "Together these used 23 vCPU-minutes."]}}